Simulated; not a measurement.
{"material": "amorphous Al₀.₇Si₀.₃O₁.₂N₀.₃ on GaN", "family": "amorphous insulators on GaN and silicon carbide", "design": {"channel": "GaN", "host": "Al", "guest": "Si", "share": 0.3, "nitrogen": 0.2}, "what": "one cell of amorphous Al₀.₇Si₀.₃O₁.₂N₀.₃", "formula": "Al35N15O60Si15", "method": "Quenched from the melt with the learned potential PET-MAD, which also gave the vibrations, and relaxed with its cell in r²SCAN (our DFT code). The gap with vibrations is from one snapshot, so its difference from the gap at rest is noisy. A gap is at Γ. It passes over one filled level for every 20 anions, and up to as many empty ones that are spread over fewer than ten atoms. Our DFT code is version 0.2.0, and VASP is version 6.6.1, in our patched build r10. PET-MAD gives forces in two ways, as the gradient of its energy and by a quicker direct prediction, which needn't agree with it. This cell was quenched with the gradient, and the glasses in the method's own check against measurements with the direct forces. The optical permittivity is from r²SCAN in VASP.", "check_against_measurements": {"summary": "Barriers for holes were compared with 18 photoemission values from three groups, mostly of simple oxides on GaN. A change of insulator within one group's values was 0.63 eV off, against 1.03 eV for predicting no change, but among the metal oxides alone it was hardly better than predicting no change. Barriers for electrons failed the same check (1.6 eV off, no better than no change), and oxynitrides, the interface's own dipole and the other properties are unchecked.", "properties": {"barrier for holes": {"bar": "missed, with an error in a change of 0.63 eV, where 0.5 was allowed and predicting no change gives 1.03", "least_change_taken_as_resolved": "0.65 eV"}}, "failed": {"barrier for electrons": "an error in a change of 1.63 eV, against a bar of 0.50 and 1.60 for predicting no change"}}, "known_limit": "Against 12 measured cases on GaN and SiC, ten of this method's conduction edges were within about 0.8 eV, as often high as low. MgO's was about 3 eV too low, and that of an oxide of Al and Ti 1.5 eV too high. So a change in the barrier for electrons between insulators was no better than predicting none.", "caveats": ["By our own rule, a cell is partly crystallised if its cations' strongest Bragg peak is over half a perfect crystal's. Glassy ones have 0.15 to 0.4 of it, and some lie between.", "The hybrid's gaps of these glasses can miss those of real films by about 2 eV either way. Silica's is 9.9 eV against a measured 8.9 (Afanas'ev and Stesmans, 2000), and MgO's barriers on GaN are 2.3 eV for holes and 0.1 for electrons, against a measured 1.2 and 2.8 (Supardan and colleagues, 2019)."], "quench_ps": 14.4, "partly_crystallised": false, "density_g_cm3": 2.739, "optical_permittivity_zz": 2.732, "gap_ev": {"r2scan": 4.254, "hse06": 5.264, "dielectric_dependent_pbe0": 7.064, "dielectric_dependent_pbe0_with_vibrations": 6.806}, "cations": {"Al": {"anions_around": 4.286, "median_bond_angstrom": 1.821}, "Si": {"anions_around": 4.0, "median_bond_angstrom": 1.665}}, "largest_force_left_ev_angstrom": 0.023, "structure_from_learned_potential": {"lattice_angstrom": [[11.556, 0.0, 0.0], [0.0, 11.556, 0.0], [0.0, 0.0, 11.556]], "sites_fractional": [["Al", 0.828, 0.0339, 0.0586], ["O", 0.997, 0.4738, 0.9746], ["O", 0.6559, 0.2607, 0.5655], ["O", 0.5086, 0.9115, 0.6719], ["Al", 0.4489, 0.5048, 0.3415], ["N", 0.3962, 0.7712, 0.5199], ["O", 0.0546, 0.4834, 0.6066], ["Al", 0.1041, 0.6856, 0.4814], ["O", 0.8242, 0.1627, 0.4544], ["Si", 0.7461, 0.2947, 0.4698], ["Al", 0.8087, 0.889, 0.8274], ["O", 0.8356, 0.932, 0.433], ["O", 0.0113, 0.6664, 0.8234], ["Al", 0.2184, 0.7758, 0.0295], ["N", 0.3932, 0.4768, 0.8576], ["Si", 0.3134, 0.8496, 0.4325], ["O", 0.9963, 0.3241, 0.371], ["N", 0.455, 0.0725, 0.1508], ["O", 0.285, 0.1293, 0.3399], ["O", 0.1029, 0.2663, 0.0041], ["N", 0.9367, 0.6759, 0.1018], ["Al", 0.678, 0.6049, 0.2123], ["O", 0.4962, 0.56, 0.4838], ["Si", 0.8884, 0.7799, 0.2001], ["O", 0.445, 0.2725, 0.6328], ["Al", 0.5105, 0.8459, 0.2552], ["O", 0.8288, 0.3934, 0.5214], ["O", 0.6123, 0.9449, 0.3225], ["Si", 0.4939, 0.5514, 0.7768], ["O", 0.5365, 0.7155, 0.3279], ["Al", 0.1962, 0.0808, 0.4659], ["Al", 0.6686, 0.1454, 0.877], ["O", 0.6675, 0.0067, 0.5511], ["Al", 0.9884, 0.895, 0.4232], ["Al", 0.6531, 0.3757, 0.2213], ["O", 0.9093, 0.4213, 0.766], ["Si", 0.4808, 0.0166, 0.7587], ["Al", 0.3123, 0.2038, 0.6602], ["O", 0.6067, 0.6018, 0.8441], ["O", 0.0738, 0.5689, 0.3776], ["Al", 0.5867, 0.2815, 0.6946], ["Al", 0.9776, 0.1983, 0.4459], ["Al", 0.8077, 0.3766, 0.8738], ["O", 0.2156, 0.8466, 0.7416], ["O", 0.698, 0.2883, 0.8125], ["Al", 0.0539, 0.6445, 0.2231], ["O", 0.994, 0.2434, 0.5925], ["Al", 0.2965, 0.2779, 0.3904], ["O", 0.3525, 0.0611, 0.7155], ["Al", 0.3121, 0.0277, 0.2228], ["O", 0.0451, 0.0568, 0.4289], ["O", 0.7248, 0.862, 0.7126], ["N", 0.1778, 0.6678, 0.6237], ["O", 0.204, 0.3747, 0.3239], ["Si", 0.1799, 0.5263, 0.6531], ["O", 0.2562, 0.9523, 0.5018], ["Al", 0.7053, 0.8012, 0.0798], ["O", 0.974, 0.0806, 0.0294], ["Al", 0.4522, 0.9464, 0.0317], ["O", 0.3499, 0.2357, 0.0304], ["O", 0.9601, 0.8675, 0.8088], ["O", 0.239, 0.472, 0.0328], ["Al", 0.8971, 0.516, 0.0918], ["O", 0.4289, 0.6605, 0.7211], ["Al", 0.4423, 0.4222, 0.5636], ["N", 0.3573, 0.8733, 0.2907], ["Al", 0.9987, 0.1236, 0.6873], ["Al", 0.942, 0.3857, 0.6177], ["O", 0.3217, 0.8784, 0.0526], ["O", 0.7031, 0.3087, 0.342], ["O", 0.7849, 0.5127, 0.9467], ["O", 0.8458, 0.8911, 0.1118], ["N", 0.5755, 0.8825, 0.1097], ["O", 0.7688, 0.0259, 0.9099], ["O", 0.0223, 0.8053, 0.5482], ["N", 0.2981, 0.4449, 0.6284], ["O", 0.7345, 0.097, 0.1523], ["N", 0.9915, 0.7918, 0.301], ["O", 0.5764, 0.1219, 0.753], ["O", 0.5705, 0.1727, 0.9812], ["O", 0.8642, 0.2804, 0.9813], ["Si", 0.5169, 0.7028, 0.4722], ["Al", 0.9588, 0.7571, 0.9442], ["N", 0.7812, 0.762, 0.9313], ["Si", 0.2744, 0.543, 0.9198], ["Si", 0.4766, 0.2049, 0.0794], ["Si", 0.9797, 0.2059, 0.9567], ["O", 0.2413, 0.2154, 0.5251], ["O", 0.1323, 0.0627, 0.6626], ["O", 0.1823, 0.7019, 0.159], ["Si", 0.633, 0.8811, 0.6138], ["Si", 0.2952, 0.3995, 0.7712], ["O", 0.6472, 0.6511, 0.0656], ["O", 0.418, 0.3698, 0.4142], ["O", 0.1784, 0.0328, 0.1568], ["O", 0.5786, 0.5032, 0.2644], ["O", 0.7689, 0.479, 0.1744], ["O", 0.4707, 0.9709, 0.8865], ["O", 0.1918, 0.0562, 0.9097], ["O", 0.5399, 0.302, 0.157], ["O", 0.2702, 0.6792, 0.9296], ["Al", 0.7103, 0.8385, 0.3809], ["Al", 0.0186, 0.5143, 0.8308], ["O", 0.0838, 0.8468, 0.9985], ["N", 0.2605, 0.2634, 0.7949], ["Si", 0.7059, 0.6312, 0.9354], ["N", 0.1763, 0.495, 0.8061], ["Al", 0.1073, 0.415, 0.0641], ["O", 0.984, 0.1783, 0.8235], ["Al", 0.6092, 0.0274, 0.1899], ["Al", 0.3187, 0.7437, 0.6604], ["Al", 0.2394, 0.2051, 0.937], ["Al", 0.2867, 0.7184, 0.2651], ["N", 0.6396, 0.7756, 0.5127], ["N", 0.0318, 0.4745, 0.1894], ["O", 0.5456, 0.4506, 0.6863], ["O", 0.8818, 0.041, 0.6362], ["O", 0.2057, 0.7586, 0.3931], ["Al", 0.2177, 0.9969, 0.7662], ["N", 0.7513, 0.746, 0.2498], ["Si", 0.0762, 0.4286, 0.3225], ["O", 0.3449, 0.5865, 0.281], ["Al", 0.114, 0.9948, 0.0315], ["Al", 0.067, 0.7797, 0.7123], ["Si", 0.7991, 0.0382, 0.5261]]}, "structure_after_r2scan": {"lattice_angstrom": [[11.637, -0.205, 0.073], [-0.205, 11.315, -0.105], [0.073, -0.105, 11.68]], "sites_fractional": [["Al", 0.8235, 0.0403, 0.0595], ["O", 0.0002, 0.4775, 0.9741], ["O", 0.6515, 0.2601, 0.5639], ["O", 0.5093, 0.906, 0.6794], ["Al", 0.4552, 0.5058, 0.3409], ["N", 0.3946, 0.7787, 0.5207], ["O", 0.0583, 0.4854, 0.6019], ["Al", 0.1047, 0.6771, 0.4863], ["O", 0.8245, 0.159, 0.4587], ["Si", 0.7467, 0.2908, 0.4719], ["Al", 0.8112, 0.8919, 0.8311], ["O", 0.8314, 0.9238, 0.435], ["O", 0.0119, 0.6678, 0.8229], ["Al", 0.2157, 0.7815, 0.0359], ["N", 0.3922, 0.4845, 0.8543], ["Si", 0.3113, 0.8473, 0.4314], ["O", 0.9934, 0.3175, 0.3657], ["N", 0.4577, 0.0721, 0.149], ["O", 0.2861, 0.128, 0.325], ["O", 0.1027, 0.2697, 0.0002], ["N", 0.9354, 0.6774, 0.1018], ["Al", 0.6862, 0.5995, 0.2053], ["O", 0.4899, 0.5619, 0.4849], ["Si", 0.8881, 0.7838, 0.1996], ["O", 0.4379, 0.266, 0.629], ["Al", 0.5083, 0.8461, 0.2573], ["O", 0.8326, 0.3914, 0.5239], ["O", 0.6125, 0.9489, 0.3238], ["Si", 0.4952, 0.5569, 0.773], ["O", 0.5418, 0.7245, 0.338], ["Al", 0.1972, 0.0776, 0.4424], ["Al", 0.666, 0.1493, 0.8765], ["O", 0.672, 0.0082, 0.5639], ["Al", 0.983, 0.8882, 0.4272], ["Al", 0.6574, 0.3704, 0.227], ["O", 0.915, 0.4193, 0.7647], ["Si", 0.4768, 0.0133, 0.7637], ["Al", 0.2995, 0.1922, 0.6558], ["O", 0.6085, 0.6071, 0.8414], ["O", 0.068, 0.5661, 0.3767], ["Al", 0.5797, 0.2787, 0.6915], ["Al", 0.9782, 0.1948, 0.4466], ["Al", 0.8092, 0.3761, 0.8688], ["O", 0.2141, 0.8479, 0.7462], ["O", 0.6979, 0.29, 0.8064], ["Al", 0.0484, 0.6477, 0.2257], ["O", 0.9984, 0.2432, 0.5909], ["Al", 0.2941, 0.2779, 0.3822], ["O", 0.3523, 0.0554, 0.7212], ["Al", 0.3092, 0.0157, 0.208], ["O", 0.0434, 0.0524, 0.4264], ["O", 0.723, 0.8615, 0.7219], ["N", 0.1822, 0.6705, 0.6242], ["O", 0.2013, 0.3752, 0.3214], ["Si", 0.1828, 0.5268, 0.653], ["O", 0.2472, 0.9514, 0.4945], ["Al", 0.7053, 0.8008, 0.0835], ["O", 0.9704, 0.0845, 0.0278], ["Al", 0.4574, 0.9448, 0.0343], ["O", 0.351, 0.236, 0.0329], ["O", 0.9616, 0.8719, 0.81], ["O", 0.2397, 0.4768, 0.0278], ["Al", 0.8997, 0.5137, 0.0895], ["O", 0.4333, 0.667, 0.7175], ["Al", 0.439, 0.4169, 0.5615], ["N", 0.3561, 0.8693, 0.291], ["Al", 0.0066, 0.1235, 0.685], ["Al", 0.9444, 0.3854, 0.6172], ["O", 0.3209, 0.888, 0.0681], ["O", 0.7069, 0.3038, 0.3448], ["O", 0.7868, 0.5139, 0.9398], ["O", 0.8456, 0.8973, 0.1157], ["N", 0.5757, 0.8804, 0.1123], ["O", 0.7654, 0.0305, 0.9125], ["O", 0.0207, 0.7974, 0.5481], ["N", 0.2979, 0.4449, 0.6278], ["O", 0.7324, 0.107, 0.1522], ["N", 0.9901, 0.7922, 0.2992], ["O", 0.5719, 0.1226, 0.7563], ["O", 0.5708, 0.1827, 0.9808], ["O", 0.8645, 0.2817, 0.9758], ["Si", 0.5134, 0.7071, 0.4786], ["Al", 0.9578, 0.7589, 0.9439], ["N", 0.7846, 0.7651, 0.9348], ["Si", 0.276, 0.5503, 0.9171], ["Si", 0.4765, 0.2066, 0.0804], ["Si", 0.9793, 0.2083, 0.9517], ["O", 0.2398, 0.2107, 0.5149], ["O", 0.1439, 0.0737, 0.6732], ["O", 0.1809, 0.7001, 0.1609], ["Si", 0.6347, 0.8798, 0.6233], ["Si", 0.2959, 0.4007, 0.7685], ["O", 0.6491, 0.6448, 0.0635], ["O", 0.4172, 0.3685, 0.4103], ["O", 0.1684, 0.0278, 0.1614], ["O", 0.5902, 0.5031, 0.2742], ["O", 0.7711, 0.4716, 0.1678], ["O", 0.4673, 0.9669, 0.8903], ["O", 0.1895, 0.0586, 0.9169], ["O", 0.5379, 0.3046, 0.1635], ["O", 0.2727, 0.6892, 0.9329], ["Al", 0.6985, 0.8315, 0.3803], ["Al", 0.0224, 0.5147, 0.8319], ["O", 0.0835, 0.8473, 0.9994], ["N", 0.2623, 0.262, 0.7943], ["Si", 0.7079, 0.6309, 0.9331], ["N", 0.178, 0.4978, 0.8044], ["Al", 0.1078, 0.4196, 0.062], ["O", 0.983, 0.1765, 0.8205], ["Al", 0.609, 0.0323, 0.1939], ["Al", 0.3219, 0.7497, 0.6621], ["Al", 0.2419, 0.2114, 0.9376], ["Al", 0.2865, 0.7104, 0.2639], ["N", 0.6388, 0.7746, 0.5205], ["N", 0.0302, 0.4728, 0.1877], ["O", 0.5416, 0.4516, 0.6832], ["O", 0.8932, 0.0337, 0.63], ["O", 0.2079, 0.7457, 0.3939], ["Al", 0.2162, 0.9989, 0.776], ["N", 0.7505, 0.7459, 0.2471], ["Si", 0.0736, 0.4259, 0.3183], ["O", 0.3587, 0.5855, 0.2713], ["Al", 0.105, 0.0001, 0.0346], ["Al", 0.068, 0.7788, 0.7131], ["Si", 0.8025, 0.0321, 0.5288]]}, "run_times": ["r²SCAN and HSE06 on the channel's crystal in our DFT code (4 atoms): 11 s on 16 vCPUs (Intel Xeon).", "melt and quench of the insulator on the channel with PET-MAD, 10 runs (309 atoms): 877 to 7,105 s each on 16 vCPUs (AMD EPYC, Intel Xeon).", "r²SCAN relaxation of the stack in our DFT code, 10 runs (399 atoms): 389 to 1,146 s each on 16 vCPUs (AMD EPYC, Intel Xeon).", "melt, quench and vibrations of the glass with PET-MAD, on its energy's gradient, 6 runs (125 atoms): 3,963 to 4,292 s each on 4 vCPUs (AMD EPYC).", "r²SCAN relaxation of the glass in our DFT code, 6 runs (125 atoms): 87 to 322 s each on 16 vCPUs (AMD EPYC).", "levels of the glass in our DFT code, once with HSE06 and twice with dielectric-dependent PBE0, 6 runs (125 atoms): 143 to 251 s each on 16 vCPUs (AMD EPYC, Intel Xeon)."]}